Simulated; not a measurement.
{"formula": "Bi4In2S9", "space_group": "P-3c1", "property": "point defect", "of": {"defect": "interstitial H"}, "method": {"name": "DD-RSH-CAM supercell at one k-point, with the atoms held where r²SCAN+rVV10 left them after a search in PBEsol, and corrected for its size", "program": "VASP 6.6.1, with our DFT code for the band gap and the permittivities, and pydefect 0.10.1 for the correction", "known_error": "Hydrogen's levels were 0.13 eV from measured ones on average in eight semiconductors."}, "notes": ["Charges from +1 to −1 were calculated, in a supercell of 90 atoms whose images lie 11.9 Å apart. There, at one mean-value k-point, away from Γ, VASP relaxed twelve defect structures with PBEsol, and then, with r²SCAN+rVV10, the best at each charge that the defect held. A relaxation stops, often at its first step in the second functional, once it is predicted to gain under 4 meV more in the first or 8 meV in the second, and that gain is counted. One that runs out of steps may have up to 50 meV left. The size correction (after Kumagai and Oba) uses a static permittivity of 36 to 42 by axis.", "Only its likeliest places were calculated, so a lower one may have been missed. Only the nearest neighbours are listed, so longer bonds may be left out.", "The remaining notes are on the crystal's structure and ground state.", "The ground state's band edges weren't searched for again with spin–orbit coupling, so its gap with that may be too wide. The ground state's two gaps alone don't show whether spin–orbit coupling has inverted the bands.", "Without spin–orbit coupling, the gap in r²SCAN+rVV10 of a compound of Pb, Bi or Po can be far wider than the real one, as it is in PbTe and Bi₂Te₃.", "With spin–orbit coupling a gap in r²SCAN+rVV10 is usually too narrow, unless the bands are inverted, so it needn't be nearer the real one than the gap without."], "caution": "Some of these results are doubtful; see the notes after them.", "values": {"host_band_gap_eV": 1.24, "stable_charges": [1, -1], "further_charges_may_be_stable": true, "transition_levels": [{"charges": "+1/-1", "above_valence_band_eV": 1.21, "below_conduction_band_eV": 0.03}]}, "structure": {"cell": {"a": 6.896, "c": 18.559}, "sites": [["Bi", "4d", "1/3", "2/3", 0.02], ["Bi", "4d", "1/3", "2/3", 0.3137], ["In", "4c", 0, 0, 0.1509], ["S", "6f", 0.2833, 0, 0.25], ["S", "12g", 0.0316, 0.348, 0.9142]], "relaxed_in": "r²SCAN+rVV10", "starting_structure": "a calculated one from the Alexandria database"}, "ground_state": {"method": "r²SCAN+rVV10", "program": "our DFT code", "energy_above_hull_meV_per_atom": 69, "magnetic_order": "none"}, "notes_on_the_results": {"notes": ["VASP then ran DD-RSH-CAM on two of the defect's structures and on the perfect cell, with the atoms held. Those are the states that were stable in r²SCAN or might become so, and the hybrid hasn't tested any other charge. The valence-band top is the perfect cell's highest level, moved by r²SCAN's step from its k-point to the true top, and the gap of 1.2 eV is DD-RSH-CAM's by our DFT code. These values leave out spin–orbit coupling, which narrows the ground state's gap by 0.34 eV. DD-RSH-CAM's share of exact exchange falls from 100% at short range to 10% at long range, which is the inverse of the crystal's electronic permittivity, and is half way between at 0.4 Å.", "As the Fermi level rises through the gap, the defect's charge goes from +1 to −1. (+1/−1) lies 1.21 eV above the valence-band top and 0.03 eV below the conduction-band bottom. It takes more than one electron at once, but there the charge 0 lies 0.03 eV higher by a hydrogen-like estimate, so near that a negative U isn't shown.", "Counting from the valence-band top, the study from r²SCAN+rVV10's energies, in HSE06's gap of 1.3 eV, has (+1/−1) at 1.03 eV. That puts (+1/−1) 0.23 eV below HSE06's conduction-band bottom.", "At a charge of +1, it has 1 S at 1.33 Å. At a charge of −1, it has 1 Bi at 1.87 Å, and one Bi atom has moved 0.8 Å towards it.", "The level (+1/−1) lies so near the conduction-band bottom that the charge −1 may not be stable."]}, "run_times": {"this_property": ["Our DFT code, r²SCAN DFPT permittivity and Born charges with their ground state (30 atoms, 36 k-points, further k-points of its own for the field's response): 2.1 min on 16 vCPUs (Intel Xeon).", "Our DFT code, RPA@r²SCAN dielectric matrix at one q-point with its ground state (30 atoms, 4 k-points, 3,188 empty bands, 100 eV screening cutoff): 3.2 min on 16 vCPUs (AMD EPYC).", "Our DFT code, DD-RSH-CAM single point (30 atoms, 36 k-points): 1.8 min on 32 vCPUs (AMD EPYC).", "Our DFT code, r²SCAN single point (30 atoms, 36 k-points): 43 s on 4 vCPUs (Intel Xeon Platinum 8259CL).", "Our DFT code, r²SCAN single point (30 atoms, 72 k-points): 13 s on 16 vCPUs (AMD EPYC).", "Our DFT code, r²SCAN single point with band energies, 2 runs (30 atoms, 36 k-points): 11 s (bands at 4 k-points) and 26 s (bands at 48 k-points) on 16 vCPUs (AMD EPYC).", "Our DFT code, HSE06 single point (30 atoms, 36 k-points): 3.1 min on 32 vCPUs (AMD EPYC).", "Our DFT code, r²SCAN single point with band energies (30 atoms, 36 k-points, bands at 4 k-points): 18 s on 4 vCPUs (AMD EPYC 9R45).", "Our DFT code, r²SCAN DFPT Γ-point phonons, permittivity and Born charges with their ground state (30 atoms, 36 k-points, further k-points of its own for the field's response): 11 s on one H100 GPU.", "pydefect, finite-size charge corrections, 17 runs: 2 to 4 s each on 4 vCPUs, summing to 43 s.", "Its runs, timed or not, include those on the perfect crystal, and the semilocal search for the defect's structures."]}}